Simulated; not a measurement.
{"series": "added Br (8/3 for each (1×1) cell), on bare (110) faces of the class: compound semiconductor", "what_changes": "the material, and with it the slab's cell and thickness", "about": "These values are gathered from the members' own records, and the series may have further members that aren't given here. A pair of members is compared in the methods that have both. The methods disagree on it if two put it in opposite orders, each by more than any stated margin, and it's otherwise too close to tell if one is within that margin. Signs are counted likewise. A percentage is null where the mean size is within the margin. Agreement between methods doesn't show that they're right.", "quantities": [{"quantity": "the mean energy of 1/2 Br₂(g) → Br(surface), in eV", "methods_and_checks": ["r²SCAN+rVV10, on the lowest structures that a search on learned potentials and DFT's relaxations found. A mean or a change counts from the starting surface. RPBE, rev-vdW-DF2 and HSE06 are single points on the r²SCAN+rVV10 structures and lattice, and of those only rev-vdW-DF2 has dispersion. The cell keeps the untreated lattice, so a modified layer can be strained. Energies have no zero-point, thermal or spin–orbit terms, and none is a barrier. Against measurements, r²SCAN+rVV10 overbound atoms on metals by a mean 12% of their bonds (28% for halogens), where RPBE erred by 5%, and its shifts of levels were off by 38%. Both missed our marks. No binding energy was checked on a semiconductor."], "members": [{"member": "bare GaAs(110), at 11.8 per nm²", "note": "Back bonds broken in the cell: 13. Added atoms that lie beneath a neighbour: 2. Atoms other than H, N, O, S and halogens that lie over 1.2 Å from the starting places that they best match: 4 As (up to 5.7 Å; 4 lifted by over 1.5 Å, and at most 3.4) and 2 Ga (up to 7.1 Å; 2 lifted by over 1.5 Å, and at most 3.9). New bonds among the surface's own atoms: 3 As–As and 2 As–Ga.", "r²SCAN+rVV10": -1.4, "RPBE": -0.95, "rev-vdW-DF2": -1.28, "HSE06": -1.15}, {"member": "bare InP(110), at 10.9 per nm²", "note": "Back bonds broken in the cell: 15. Added atoms that lie beneath a neighbour: 6. Atoms other than H, N, O, S and halogens that lie over 1.2 Å from the starting places that they best match: 3 In (up to 7.1 Å; 3 lifted by over 1.5 Å, and at most 6.2) and 4 P (up to 6.2 Å; 1 lifted by over 1.5 Å, and at most 2.1). New bonds among the surface's own atoms: 7 P–P.", "r²SCAN+rVV10": -1.51, "RPBE": -1.08, "rev-vdW-DF2": -1.35, "HSE06": -1.28}], "agreement": {"margin": 0.03, "all methods": {"on_each_member's_sign": {"agree": 2, "disagree": 0}, "on_each_pair's_order": {"agree": 1, "disagree": 0}}, "RPBE against r²SCAN+rVV10": {"on_each_member's_sign": {"agree": 2, "disagree": 0}, "on_each_pair's_order": {"agree": 1, "disagree": 0}, "mean_difference": 0.44, "mean_absolute_difference_as_percent_of_the_mean_size": 30.2, "mean_absolute_difference_in_changes_between_members_as_percent_of_their_mean_size": 18.2}, "rev-vdW-DF2 against r²SCAN+rVV10": {"on_each_member's_sign": {"agree": 2, "disagree": 0}, "on_each_pair's_order": {"agree": 1, "disagree": 0}, "mean_difference": 0.14, "mean_absolute_difference_as_percent_of_the_mean_size": 9.6, "mean_absolute_difference_in_changes_between_members_as_percent_of_their_mean_size": 36.4}, "HSE06 against r²SCAN+rVV10": {"on_each_member's_sign": {"agree": 2, "disagree": 0}, "on_each_pair's_order": {"agree": 1, "disagree": 0}, "mean_difference": 0.24, "mean_absolute_difference_as_percent_of_the_mean_size": 16.5, "mean_absolute_difference_in_changes_between_members_as_percent_of_their_mean_size": 18.2}}}, {"quantity": "the rise of the vacuum level over the slab's inside, in eV", "methods_and_checks": ["r²SCAN+rVV10, on the lowest structures that a search on learned potentials and DFT's relaxations found. A mean or a change counts from the starting surface. RPBE, rev-vdW-DF2 and HSE06 are single points on the r²SCAN+rVV10 structures and lattice, and of those only rev-vdW-DF2 has dispersion. The cell keeps the untreated lattice, so a modified layer can be strained. Energies have no zero-point, thermal or spin–orbit terms, and none is a barrier. Against measurements, r²SCAN+rVV10 overbound atoms on metals by a mean 12% of their bonds (28% for halogens), where RPBE erred by 5%, and its shifts of levels were off by 38%. Both missed our marks. No binding energy was checked on a semiconductor. A rebuilt layer's shift of levels depends on the structure that its search ended in, which all the methods share. In 76 such layers a second search moved it by a mean 22% (0.24 eV) in r²SCAN+rVV10, and by up to 2 eV, with a change of sign. It moved 78 plain overlayers' shifts by a mean 4%, and seven of those by 0.05 to 0.5 eV."], "members": [{"member": "bare GaAs(110), at 11.8 per nm²", "r²SCAN+rVV10": 0.85, "RPBE": 0.87, "rev-vdW-DF2": 0.85, "HSE06": 0.92}, {"member": "bare InP(110), at 10.9 per nm²", "r²SCAN+rVV10": 0.95, "RPBE": 0.97, "rev-vdW-DF2": 0.93, "HSE06": 1.02}], "agreement": {"margin": 0.03, "all methods": {"on_each_member's_sign": {"agree": 2, "disagree": 0}, "on_each_pair's_order": {"agree": 1, "disagree": 0}}, "RPBE against r²SCAN+rVV10": {"on_each_member's_sign": {"agree": 2, "disagree": 0}, "on_each_pair's_order": {"agree": 1, "disagree": 0}, "mean_difference": 0.02, "mean_absolute_difference_as_percent_of_the_mean_size": 2.2, "mean_absolute_difference_in_changes_between_members_as_percent_of_their_mean_size": 0.0}, "rev-vdW-DF2 against r²SCAN+rVV10": {"on_each_member's_sign": {"agree": 2, "disagree": 0}, "on_each_pair's_order": {"agree": 1, "disagree": 0}, "mean_difference": -0.01, "mean_absolute_difference_as_percent_of_the_mean_size": 1.1, "mean_absolute_difference_in_changes_between_members_as_percent_of_their_mean_size": 20.0}, "HSE06 against r²SCAN+rVV10": {"on_each_member's_sign": {"agree": 2, "disagree": 0}, "on_each_pair's_order": {"agree": 1, "disagree": 0}, "mean_difference": 0.07, "mean_absolute_difference_as_percent_of_the_mean_size": 7.8, "mean_absolute_difference_in_changes_between_members_as_percent_of_their_mean_size": 0.0}}}]}